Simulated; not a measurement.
{"material": "amorphous La₀.₆Tm₀.₄O₁.₅ on 4H-SiC", "family": "amorphous insulators on GaN and silicon carbide", "design": {"channel": "4H-SiC", "host": "La", "guest": "Tm", "share": 0.4, "nitrogen": 0}, "what": "one periodic stack of amorphous La₀.₆Tm₀.₄O₁.₅ and 4H-SiC(0001), with two interfaces", "formula": "La20Tm14C120H24O63Si120", "method": "Quenched from the melt with the learned potential PET-MAD, and partly relaxed in r²SCAN (our DFT code) with the channel's inner planes held. The barriers use this stack's line-up, HSE06 edges for the channel, and dielectric-dependent PBE0 edges for the vibrating glass. The channel is two mirrored halves, whose backs are capped with hydrogen and face each other across a gap.", "check_against_measurements": {"summary": "Barriers for holes were compared with 18 photoemission values from three groups, mostly of simple oxides on GaN. A change of insulator within one group's values was 0.63 eV off, against 1.03 eV for predicting no change, but among the metal oxides alone it was hardly better than predicting no change. Barriers for electrons failed the same check (1.6 eV off, no better than no change), and oxynitrides, the interface's own dipole and the other properties are unchecked.", "properties": {"barrier for holes": {"bar": "missed, with an error in a change of 0.63 eV, where 0.5 was allowed and predicting no change gives 1.03", "least_change_taken_as_resolved": "0.65 eV"}}, "failed": {"barrier for electrons": "an error in a change of 1.63 eV, against a bar of 0.50 and 1.60 for predicting no change"}}, "known_limit": "Against 12 measured cases on GaN and SiC, ten of this method's conduction edges were within about 0.8 eV, as often high as low. MgO's was about 3 eV too low, and that of an oxide of Al and Ti 1.5 eV too high. So a change in the barrier for electrons between insulators was no better than predicting none. Where our DFT code holds a lanthanide's 4f shell in the core, it uses pslibrary's PAW files with an added f projector. That projector was set by agreement with VASP, so a repeat in VASP isn't wholly independent.", "caveats": ["The learned potential treated Tm as Lu. DFT has Tm with its 4f shell in the core, so the edges leave out any 4f levels.", "By our own rule, a cell is partly crystallised if its cations' strongest Bragg peak is over half a perfect crystal's. Glassy ones have 0.15 to 0.4 of it, and some lie between.", "The hybrid's gaps of these glasses can miss those of real films by about 2 eV either way. Silica's is 9.9 eV against a measured 8.9 (Afanas'ev and Stesmans, 2000), and MgO's barriers on GaN are 2.3 eV for holes and 0.1 for electrons, against a measured 1.2 and 2.8 (Supardan and colleagues, 2019)."], "quench_ps": 13.8, "partly_crystallised": false, "strongest_bragg_peak_of_the_cations": 0.389, "barriers_ev": {"electrons": 0.098, "holes": 2.145}, "r2scan_gap_at_one_k_point_ev": 1.139, "largest_force_left_ev_angstrom": 0.042, "structure_from_learned_potential": {"lattice_angstrom": [[9.228, 5.328, 0.0], [-9.228, 5.328, 0.0], [0.0, 0.0, 45.758]], "sites_fractional": [["Si", 0.9993, 0.5056, 0.599], ["Si", 0.1694, 0.8365, 0.5978], ["Si", 0.0016, 0.0037, 0.5985], ["Si", 0.1645, 0.338, 0.5973], ["Si", 0.3316, 0.6658, 0.5998], ["Si", 0.3343, 0.1656, 0.5997], ["Si", 0.495, 0.4977, 0.5992], ["Si", 0.6654, 0.8355, 0.601], ["Si", 0.5031, 0.0039, 0.5994], ["Si", 0.6661, 0.3389, 0.5998], ["Si", 0.8341, 0.6701, 0.599], ["Si", 0.8338, 0.1743, 0.5987], ["C", 0.1672, 0.6688, 0.585], ["C", 0.3361, 0.0022, 0.585], ["C", 0.168, 0.1696, 0.5855], ["C", 0.3331, 0.5019, 0.5847], ["C", 0.4999, 0.8347, 0.5862], ["C", 0.499, 0.3339, 0.5854], ["C", 0.6648, 0.6676, 0.5866], ["C", 0.833, 0.0036, 0.5862], ["C", 0.6669, 0.1719, 0.5855], ["C", 0.8319, 0.5033, 0.5853], ["C", 0.0006, 0.8362, 0.5851], ["C", 0.9987, 0.3378, 0.5846], ["Si", 0.1669, 0.6669, 0.5439], ["Si", 0.3341, 0.0005, 0.5439], ["Si", 0.1671, 0.1671, 0.544], ["Si", 0.3335, 0.5006, 0.5437], ["Si", 0.5, 0.8335, 0.5445], ["Si", 0.4998, 0.3332, 0.5441], ["Si", 0.6661, 0.6668, 0.5445], ["Si", 0.8329, 0.0005, 0.5444], ["Si", 0.6665, 0.1677, 0.5441], ["Si", 0.8328, 0.5004, 0.544], ["Si", 0.9998, 0.8336, 0.5438], ["Si", 0.9995, 0.3341, 0.5436], ["C", 0.1667, 0.5, 0.5302], ["C", 0.3333, 0.8333, 0.5302], ["C", 0.1667, 1.0, 0.5302], ["C", 0.3333, 0.3333, 0.5302], ["C", 0.5, 0.6667, 0.5302], ["C", 0.5, 0.1667, 0.5302], ["C", 0.6667, 0.5, 0.5302], ["C", 0.8333, 0.8333, 0.5302], ["C", 0.6667, 1.0, 0.5302], ["C", 0.8333, 0.3333, 0.5302], ["C", 0.0, 0.6667, 0.5302], ["C", 0.0, 0.1667, 0.5302], ["Si", 0.1667, 0.5, 0.4888], ["Si", 0.3333, 0.8333, 0.4888], ["Si", 0.1667, 1.0, 0.4888], ["Si", 0.3333, 0.3333, 0.4888], ["Si", 0.5, 0.6667, 0.4888], ["Si", 0.5, 0.1667, 0.4888], ["Si", 0.6667, 0.5, 0.4888], ["Si", 0.8333, 0.8333, 0.4888], ["Si", 0.6667, 1.0, 0.4888], ["Si", 0.8333, 0.3333, 0.4888], ["Si", 0.0, 0.6667, 0.4888], ["Si", 0.0, 0.1667, 0.4888], ["C", 0.1667, 0.6667, 0.4751], ["C", 0.3333, 0.0, 0.4751], ["C", 0.1667, 0.1667, 0.4751], ["C", 0.3333, 0.5, 0.4751], ["C", 0.5, 0.8333, 0.4751], ["C", 0.5, 0.3333, 0.4751], ["C", 0.6667, 0.6667, 0.4751], ["C", 0.8333, 0.0, 0.4751], ["C", 0.6667, 0.1667, 0.4751], ["C", 0.8333, 0.5, 0.4751], ["C", 0.0, 0.8333, 0.4751], ["C", 0.0, 0.3333, 0.4751], ["Si", 0.1667, 0.6667, 0.4338], ["Si", 0.3333, 0.0, 0.4338], ["Si", 0.1667, 0.1667, 0.4338], ["Si", 0.3333, 0.5, 0.4338], ["Si", 0.5, 0.8333, 0.4338], ["Si", 0.5, 0.3333, 0.4338], ["Si", 0.6667, 0.6667, 0.4338], ["Si", 0.8333, 0.0, 0.4338], ["Si", 0.6667, 0.1667, 0.4338], ["Si", 0.8333, 0.5, 0.4338], ["Si", 0.0, 0.8333, 0.4338], ["Si", 0.0, 0.3333, 0.4338], ["C", 1.0, 0.5, 0.4202], ["C", 0.1667, 0.8333, 0.4202], ["C", 0.0, 0.0, 0.4202], ["C", 0.1667, 0.3333, 0.4202], ["C", 0.3333, 0.6667, 0.4202], ["C", 0.3333, 0.1667, 0.4202], ["C", 0.5, 0.5, 0.4202], ["C", 0.6667, 0.8333, 0.4202], ["C", 0.5, 1.0, 0.4202], ["C", 0.6667, 0.3333, 0.4202], ["C", 0.8333, 0.6667, 0.4202], ["C", 0.8333, 0.1667, 0.4202], ["Si", 1.0, 0.5, 0.3788], ["Si", 0.1667, 0.8333, 0.3788], ["Si", 0.0, 0.0, 0.3788], ["Si", 0.1667, 0.3333, 0.3788], ["Si", 0.3333, 0.6667, 0.3788], ["Si", 0.3333, 0.1667, 0.3788], ["Si", 0.5, 0.5, 0.3788], ["Si", 0.6667, 0.8333, 0.3788], ["Si", 0.5, 1.0, 0.3788], ["Si", 0.6667, 0.3333, 0.3788], ["Si", 0.8333, 0.6667, 0.3788], ["Si", 0.8333, 0.1667, 0.3788], ["C", 0.1667, 0.6667, 0.365], ["C", 0.3333, 0.0, 0.365], ["C", 0.1667, 0.1667, 0.365], ["C", 0.3333, 0.5, 0.365], ["C", 0.5, 0.8333, 0.365], ["C", 0.5, 0.3333, 0.365], ["C", 0.6667, 0.6667, 0.365], ["C", 0.8333, 0.0, 0.365], ["C", 0.6667, 0.1667, 0.365], ["C", 0.8333, 0.5, 0.365], ["C", 0.0, 0.8333, 0.365], ["C", 0.0, 0.3333, 0.365], ["H", 0.1667, 0.6667, 0.3416], ["H", 0.3333, 0.0, 0.3416], ["H", 0.1667, 0.1667, 0.3416], ["H", 0.3333, 0.5, 0.3416], ["H", 0.5, 0.8333, 0.3416], ["H", 0.5, 0.3333, 0.3416], ["H", 0.6667, 0.6667, 0.3416], ["H", 0.8333, 0.0, 0.3416], ["H", 0.6667, 0.1667, 0.3416], ["H", 0.8333, 0.5, 0.3416], ["H", 0.0, 0.8333, 0.3416], ["H", 0.0, 0.3333, 0.3416], ["Si", 0.0084, 0.505, 0.0007], ["Si", 0.1685, 0.8384, 0.9999], ["Si", 0.0003, 0.9989, 0.0034], ["Si", 0.1652, 0.3277, 0.9994], ["Si", 0.3366, 0.6687, 1.0], ["Si", 0.3371, 0.1645, 0.0013], ["Si", 0.5023, 0.4993, 0.9992], ["Si", 0.6686, 0.833, 0.9983], ["Si", 0.5046, 0.0002, 0.9989], ["Si", 0.6718, 0.3336, 0.0006], ["Si", 0.8351, 0.6671, 0.9978], ["Si", 0.8366, 0.1723, 0.9994], ["C", 0.1722, 0.6728, 0.0141], ["C", 0.3377, 0.9998, 0.0142], ["C", 0.1697, 0.1654, 0.0146], ["C", 0.3338, 0.498, 0.0128], ["C", 0.5041, 0.834, 0.0135], ["C", 0.5031, 0.3342, 0.0138], ["C", 0.6682, 0.6667, 0.0127], ["C", 0.8333, 0.0018, 0.0133], ["C", 0.6687, 0.1665, 0.0141], ["C", 0.8375, 0.5027, 0.0134], ["C", 0.9991, 0.8311, 0.0142], ["C", 0.0033, 0.3344, 0.0141], ["Si", 0.1678, 0.6681, 0.055], ["Si", 0.3344, 0.9997, 0.055], ["Si", 0.1668, 0.1663, 0.0555], ["Si", 0.3334, 0.4996, 0.0545], ["Si", 0.5008, 0.8335, 0.0546], ["Si", 0.5006, 0.3337, 0.055], ["Si", 0.6668, 0.6666, 0.0543], ["Si", 0.833, 0.0002, 0.0549], ["Si", 0.6668, 0.1664, 0.0549], ["Si", 0.834, 0.5008, 0.0547], ["Si", 0.9995, 0.8326, 0.0552], ["Si", 0.0005, 0.3335, 0.055], ["C", 0.1667, 0.5, 0.0687], ["C", 0.3333, 0.8333, 0.0687], ["C", 0.1667, 1.0, 0.0687], ["C", 0.3333, 0.3333, 0.0687], ["C", 0.5, 0.6667, 0.0687], ["C", 0.5, 0.1667, 0.0687], ["C", 0.6667, 0.5, 0.0687], ["C", 0.8333, 0.8333, 0.0687], ["C", 0.6667, 1.0, 0.0687], ["C", 0.8333, 0.3333, 0.0687], ["C", 0.0, 0.6667, 0.0687], ["C", 0.0, 0.1667, 0.0687], ["Si", 0.1667, 0.5, 0.1101], ["Si", 0.3333, 0.8333, 0.1101], ["Si", 0.1667, 1.0, 0.1101], ["Si", 0.3333, 0.3333, 0.1101], ["Si", 0.5, 0.6667, 0.1101], ["Si", 0.5, 0.1667, 0.1101], ["Si", 0.6667, 0.5, 0.1101], ["Si", 0.8333, 0.8333, 0.1101], ["Si", 0.6667, 1.0, 0.1101], ["Si", 0.8333, 0.3333, 0.1101], ["Si", 0.0, 0.6667, 0.1101], ["Si", 0.0, 0.1667, 0.1101], ["C", 0.1667, 0.6667, 0.1238], ["C", 0.3333, 0.0, 0.1238], ["C", 0.1667, 0.1667, 0.1238], ["C", 0.3333, 0.5, 0.1238], ["C", 0.5, 0.8333, 0.1238], ["C", 0.5, 0.3333, 0.1238], ["C", 0.6667, 0.6667, 0.1238], ["C", 0.8333, 0.0, 0.1238], ["C", 0.6667, 0.1667, 0.1238], ["C", 0.8333, 0.5, 0.1238], ["C", 0.0, 0.8333, 0.1238], ["C", 0.0, 0.3333, 0.1238], ["Si", 0.1667, 0.6667, 0.1651], ["Si", 0.3333, 0.0, 0.1651], ["Si", 0.1667, 0.1667, 0.1651], ["Si", 0.3333, 0.5, 0.1651], ["Si", 0.5, 0.8333, 0.1651], ["Si", 0.5, 0.3333, 0.1651], ["Si", 0.6667, 0.6667, 0.1651], ["Si", 0.8333, 0.0, 0.1651], ["Si", 0.6667, 0.1667, 0.1651], ["Si", 0.8333, 0.5, 0.1651], ["Si", 0.0, 0.8333, 0.1651], ["Si", 0.0, 0.3333, 0.1651], ["C", 1.0, 0.5, 0.1787], ["C", 0.1667, 0.8333, 0.1787], ["C", 0.0, 0.0, 0.1787], ["C", 0.1667, 0.3333, 0.1787], ["C", 0.3333, 0.6667, 0.1787], ["C", 0.3333, 0.1667, 0.1787], ["C", 0.5, 0.5, 0.1787], ["C", 0.6667, 0.8333, 0.1787], ["C", 0.5, 1.0, 0.1787], ["C", 0.6667, 0.3333, 0.1787], ["C", 0.8333, 0.6667, 0.1787], ["C", 0.8333, 0.1667, 0.1787], ["Si", 1.0, 0.5, 0.2201], ["Si", 0.1667, 0.8333, 0.2201], ["Si", 0.0, 0.0, 0.2201], ["Si", 0.1667, 0.3333, 0.2201], ["Si", 0.3333, 0.6667, 0.2201], ["Si", 0.3333, 0.1667, 0.2201], ["Si", 0.5, 0.5, 0.2201], ["Si", 0.6667, 0.8333, 0.2201], ["Si", 0.5, 1.0, 0.2201], ["Si", 0.6667, 0.3333, 0.2201], ["Si", 0.8333, 0.6667, 0.2201], ["Si", 0.8333, 0.1667, 0.2201], ["C", 0.1667, 0.6667, 0.2339], ["C", 0.3333, 0.0, 0.2339], ["C", 0.1667, 0.1667, 0.2339], ["C", 0.3333, 0.5, 0.2339], ["C", 0.5, 0.8333, 0.2339], ["C", 0.5, 0.3333, 0.2339], ["C", 0.6667, 0.6667, 0.2339], ["C", 0.8333, 0.0, 0.2339], ["C", 0.6667, 0.1667, 0.2339], ["C", 0.8333, 0.5, 0.2339], ["C", 0.0, 0.8333, 0.2339], ["C", 0.0, 0.3333, 0.2339], ["H", 0.1667, 0.6667, 0.2573], ["H", 0.3333, 0.0, 0.2573], ["H", 0.1667, 0.1667, 0.2573], ["H", 0.3333, 0.5, 0.2573], ["H", 0.5, 0.8333, 0.2573], ["H", 0.5, 0.3333, 0.2573], ["H", 0.6667, 0.6667, 0.2573], ["H", 0.8333, 0.0, 0.2573], ["H", 0.6667, 0.1667, 0.2573], ["H", 0.8333, 0.5, 0.2573], ["H", 0.0, 0.8333, 0.2573], ["H", 0.0, 0.3333, 0.2573], ["O", 0.4842, 0.451, 0.8493], ["O", 0.093, 0.213, 0.6848], ["Tm", 0.4871, 0.9394, 0.7382], ["La", 0.7064, 0.6042, 0.774], ["O", 0.4242, 0.413, 0.6965], ["O", 0.2752, 0.8522, 0.7605], ["La", 0.8783, 0.3987, 0.9298], ["O", 0.7271, 0.7509, 0.8098], ["O", 0.6727, 0.8435, 0.6368], ["O", 0.6774, 0.8392, 0.9626], ["O", 0.9523, 0.5294, 0.8497], ["O", 0.9026, 0.3001, 0.787], ["O", 0.6642, 0.3483, 0.6362], ["O", 0.674, 0.3311, 0.9652], ["Tm", 0.6987, 0.0181, 0.933], ["La", 0.3027, 0.4885, 0.9312], ["La", 0.5924, 0.6988, 0.8577], ["O", 0.0506, 0.0184, 0.8576], ["O", 0.9472, 0.632, 0.7621], ["O", 0.8396, 0.6747, 0.6354], ["O", 0.1016, 0.4621, 0.7279], ["La", 0.3364, 0.8265, 0.6665], ["La", 0.2955, 0.2132, 0.8616], ["O", 0.7887, 0.6827, 0.8808], ["Tm", 0.0099, 0.8295, 0.6615], ["O", 0.8349, 0.1806, 0.9641], ["Tm", 0.4406, 0.2425, 0.7241], ["O", 0.9952, 0.5089, 0.6342], ["O", 0.8865, 0.8879, 0.6915], ["La", 0.7225, 0.9611, 0.7937], ["La", 0.6564, 0.5232, 0.6688], ["O", 0.5105, 0.9954, 0.9634], ["O", 0.0265, 0.5137, 0.9661], ["La", 0.1189, 0.0462, 0.9375], ["O", 0.8355, 0.2015, 0.9021], ["La", 0.6978, 0.4345, 0.8607], ["O", 0.1795, 0.536, 0.8029], ["O", 0.0024, 0.001, 0.6348], ["La", 0.3075, 0.8269, 0.9296], ["O", 0.164, 0.5783, 0.9067], ["La", 0.1105, 0.2829, 0.7998], ["O", 0.3361, 0.1591, 0.9657], ["La", 0.1298, 0.9479, 0.7827], ["Tm", 0.1257, 0.6761, 0.732], ["O", 0.5208, 0.9516, 0.9024], ["O", 0.9731, 0.0487, 0.7787], ["La", 0.0277, 0.8013, 0.8643], ["O", 0.3255, 0.6585, 0.6352], ["O", 0.3402, 0.6706, 0.9645], ["Tm", 0.8404, 0.0147, 0.6597], ["O", 0.8335, 0.1856, 0.6349], ["O", 0.8367, 0.6764, 0.9624], ["La", 0.0307, 0.3912, 0.6696], ["Tm", 0.9114, 0.0956, 0.8738], ["O", 0.2135, 0.1019, 0.7377], ["O", 0.7259, 0.4463, 0.8046], ["O", 0.1803, 0.9242, 0.9029], ["O", 0.5045, 0.4929, 0.9629], ["O", 0.3975, 0.7573, 0.8462], ["O", 0.0895, 0.7338, 0.6915], ["Tm", 0.3347, 0.7736, 0.8002], ["O", 0.6647, 0.3531, 0.6996], ["O", 0.165, 0.8597, 0.9648], ["Tm", 0.2882, 0.2962, 0.6594], ["O", 0.4842, 0.4168, 0.7576], ["O", 0.159, 0.3041, 0.9643], ["O", 0.1601, 0.3464, 0.633], ["O", 0.1008, 0.2953, 0.8505], ["O", 0.4685, 0.0473, 0.6982], ["O", 0.8177, 0.1818, 0.6914], ["O", 0.512, 0.0125, 0.6353], ["O", 0.5221, 0.6437, 0.9069], ["Tm", 0.5039, 0.3201, 0.9386], ["O", 0.5147, 0.9962, 0.8071], ["La", 0.3605, 0.5423, 0.7339], ["O", 0.5539, 0.1717, 0.753], ["Tm", 0.7276, 0.7194, 0.9277], ["O", 0.3562, 0.7349, 0.7135], ["O", 0.4802, 0.4794, 0.6353], ["O", 0.7247, 0.9859, 0.848], ["La", 0.171, 0.5411, 0.8586], ["La", 0.7991, 0.2785, 0.7386], ["O", 0.3332, 0.1608, 0.6354], ["Tm", 0.6392, 0.1824, 0.667], ["O", 0.2665, 0.1637, 0.8078], ["La", 0.9892, 0.0753, 0.7246], ["O", 0.6747, 0.403, 0.909], ["O", 0.3043, 0.2645, 0.9124], ["O", 0.7241, 0.0356, 0.7451], ["O", 0.4854, 0.7511, 0.7686], ["La", 0.5078, 0.2178, 0.7996], ["O", 0.8595, 0.9518, 0.9138], ["Tm", 0.9625, 0.5215, 0.8014], ["Tm", 0.531, 0.9922, 0.8571], ["O", 0.1372, 0.7831, 0.8174], ["O", 0.1736, 0.8441, 0.6335], ["O", 0.507, 0.1815, 0.8524]]}, "structure_after_r2scan": {"lattice_angstrom": [[9.228, 5.328, 0.0], [-9.228, 5.328, 0.0], [0.0, 0.0, 45.758]], "sites_fractional": [["Si", 0.9983, 0.5038, 0.5987], ["Si", 0.1676, 0.8345, 0.5976], ["Si", 0.0006, 0.0015, 0.5985], ["Si", 0.1628, 0.3368, 0.597], ["Si", 0.3311, 0.6644, 0.5992], ["Si", 0.3338, 0.1637, 0.5993], ["Si", 0.4928, 0.4953, 0.5989], ["Si", 0.664, 0.8331, 0.6006], ["Si", 0.5003, 0.0003, 0.599], ["Si", 0.6647, 0.3365, 0.5994], ["Si", 0.8314, 0.6668, 0.5986], ["Si", 0.8319, 0.1718, 0.5985], ["C", 0.1663, 0.6675, 0.5848], ["C", 0.3341, 1.0, 0.5848], ["C", 0.1671, 0.1683, 0.5856], ["C", 0.3316, 0.5002, 0.5844], ["C", 0.4991, 0.833, 0.5858], ["C", 0.498, 0.3323, 0.5852], ["C", 0.663, 0.6654, 0.5864], ["C", 0.8323, 0.0019, 0.5861], ["C", 0.6649, 0.1692, 0.5855], ["C", 0.8309, 0.5012, 0.5851], ["C", 0.9987, 0.8338, 0.5851], ["C", 0.9969, 0.3358, 0.5844], ["Si", 0.1667, 0.6667, 0.5439], ["Si", 0.3338, 0.0001, 0.5438], ["Si", 0.167, 0.1669, 0.544], ["Si", 0.3333, 0.5003, 0.5436], ["Si", 0.4998, 0.8331, 0.5444], ["Si", 0.4996, 0.3329, 0.544], ["Si", 0.6656, 0.6662, 0.5445], ["Si", 0.8329, 0.0003, 0.5444], ["Si", 0.6662, 0.1672, 0.5441], ["Si", 0.8326, 0.5, 0.544], ["Si", 0.9995, 0.8331, 0.5438], ["Si", 0.9992, 0.3338, 0.5436], ["C", 0.1667, 0.5, 0.5302], ["C", 0.3333, 0.8333, 0.5302], ["C", 0.1667, 1.0, 0.5302], ["C", 0.3333, 0.3333, 0.5302], ["C", 0.5, 0.6667, 0.5302], ["C", 0.5, 0.1667, 0.5302], ["C", 0.6667, 0.5, 0.5302], ["C", 0.8333, 0.8333, 0.5302], ["C", 0.6667, 1.0, 0.5302], ["C", 0.8333, 0.3333, 0.5302], ["C", 0.0, 0.6667, 0.5302], ["C", 0.0, 0.1667, 0.5302], ["Si", 0.1667, 0.5, 0.4888], ["Si", 0.3333, 0.8333, 0.4888], ["Si", 0.1667, 1.0, 0.4888], ["Si", 0.3333, 0.3333, 0.4888], ["Si", 0.5, 0.6667, 0.4888], ["Si", 0.5, 0.1667, 0.4888], ["Si", 0.6667, 0.5, 0.4888], ["Si", 0.8333, 0.8333, 0.4888], ["Si", 0.6667, 1.0, 0.4888], ["Si", 0.8333, 0.3333, 0.4888], ["Si", 0.0, 0.6667, 0.4888], ["Si", 0.0, 0.1667, 0.4888], ["C", 0.1667, 0.6667, 0.4751], ["C", 0.3333, 0.0, 0.4751], ["C", 0.1667, 0.1667, 0.4751], ["C", 0.3333, 0.5, 0.4751], ["C", 0.5, 0.8333, 0.4751], ["C", 0.5, 0.3333, 0.4751], ["C", 0.6667, 0.6667, 0.4751], ["C", 0.8333, 0.0, 0.4751], ["C", 0.6667, 0.1667, 0.4751], ["C", 0.8333, 0.5, 0.4751], ["C", 0.0, 0.8333, 0.4751], ["C", 0.0, 0.3333, 0.4751], ["Si", 0.1667, 0.6667, 0.4338], ["Si", 0.3333, 0.0, 0.4338], ["Si", 0.1667, 0.1667, 0.4338], ["Si", 0.3333, 0.5, 0.4338], ["Si", 0.5, 0.8333, 0.4338], ["Si", 0.5, 0.3333, 0.4338], ["Si", 0.6667, 0.6667, 0.4338], ["Si", 0.8333, 0.0, 0.4338], ["Si", 0.6667, 0.1667, 0.4338], ["Si", 0.8333, 0.5, 0.4338], ["Si", 0.0, 0.8333, 0.4338], ["Si", 0.0, 0.3333, 0.4338], ["C", 1.0, 0.5, 0.4202], ["C", 0.1667, 0.8333, 0.4202], ["C", 0.0, 0.0, 0.4202], ["C", 0.1667, 0.3333, 0.4202], ["C", 0.3333, 0.6667, 0.4202], ["C", 0.3333, 0.1667, 0.4202], ["C", 0.5, 0.5, 0.4202], ["C", 0.6667, 0.8333, 0.4202], ["C", 0.5, 1.0, 0.4202], ["C", 0.6667, 0.3333, 0.4202], ["C", 0.8333, 0.6667, 0.4202], ["C", 0.8333, 0.1667, 0.4202], ["Si", 1.0, 0.5, 0.3788], ["Si", 0.1667, 0.8333, 0.3788], ["Si", 0.0, 0.0, 0.3788], ["Si", 0.1667, 0.3333, 0.3788], ["Si", 0.3333, 0.6667, 0.3788], ["Si", 0.3333, 0.1667, 0.3788], ["Si", 0.5, 0.5, 0.3788], ["Si", 0.6667, 0.8333, 0.3788], ["Si", 0.5, 1.0, 0.3788], ["Si", 0.6667, 0.3333, 0.3788], ["Si", 0.8333, 0.6667, 0.3788], ["Si", 0.8333, 0.1667, 0.3788], ["C", 0.1667, 0.6667, 0.365], ["C", 0.3333, 0.0, 0.365], ["C", 0.1667, 0.1667, 0.365], ["C", 0.3333, 0.5, 0.365], ["C", 0.5, 0.8333, 0.365], ["C", 0.5, 0.3333, 0.365], ["C", 0.6667, 0.6667, 0.365], ["C", 0.8333, 0.0, 0.365], ["C", 0.6667, 0.1667, 0.365], ["C", 0.8333, 0.5, 0.365], ["C", 0.0, 0.8333, 0.365], ["C", 0.0, 0.3333, 0.365], ["H", 0.1667, 0.6667, 0.3416], ["H", 0.3333, 0.0, 0.3416], ["H", 0.1667, 0.1667, 0.3416], ["H", 0.3333, 0.5, 0.3416], ["H", 0.5, 0.8333, 0.3416], ["H", 0.5, 0.3333, 0.3416], ["H", 0.6667, 0.6667, 0.3416], ["H", 0.8333, 0.0, 0.3416], ["H", 0.6667, 0.1667, 0.3416], ["H", 0.8333, 0.5, 0.3416], ["H", 0.0, 0.8333, 0.3416], ["H", 0.0, 0.3333, 0.3416], ["Si", 0.0066, 0.5031, 0.0005], ["Si", 0.1682, 0.8376, 0.9997], ["Si", 0.9981, 0.9974, 0.0093], ["Si", 0.1623, 0.3263, 0.9993], ["Si", 0.3347, 0.6675, 0.9997], ["Si", 0.3375, 0.1627, 0.0011], ["Si", 0.5007, 0.4981, 0.9992], ["Si", 0.6656, 0.828, 0.9981], ["Si", 0.5033, 0.9978, 0.9986], ["Si", 0.6696, 0.331, 0.0005], ["Si", 0.8322, 0.6635, 0.9978], ["Si", 0.8345, 0.1714, 0.9993], ["C", 0.1701, 0.6714, 0.0138], ["C", 0.337, 0.9982, 0.014], ["C", 0.1684, 0.1636, 0.0143], ["C", 0.3318, 0.4964, 0.0125], ["C", 0.5031, 0.832, 0.0133], ["C", 0.5016, 0.3329, 0.0137], ["C", 0.6671, 0.6645, 0.0128], ["C", 0.8314, 0.9998, 0.0128], ["C", 0.6671, 0.1644, 0.014], ["C", 0.836, 0.5005, 0.0132], ["C", 0.9977, 0.8298, 0.014], ["C", 0.0014, 0.3326, 0.014], ["Si", 0.1679, 0.6681, 0.0548], ["Si", 0.3349, 0.9993, 0.0549], ["Si", 0.1676, 0.1669, 0.0561], ["Si", 0.3328, 0.4996, 0.0543], ["Si", 0.5003, 0.8328, 0.0544], ["Si", 0.5008, 0.3334, 0.0549], ["Si", 0.666, 0.6656, 0.0543], ["Si", 0.8317, 0.9999, 0.0555], ["Si", 0.6665, 0.1664, 0.0548], ["Si", 0.8333, 0.5, 0.0545], ["Si", 0.9993, 0.8315, 0.0559], ["Si", 0.0, 0.3336, 0.0548], ["C", 0.1667, 0.5, 0.0687], ["C", 0.3333, 0.8333, 0.0687], ["C", 0.1667, 1.0, 0.0687], ["C", 0.3333, 0.3333, 0.0687], ["C", 0.5, 0.6667, 0.0687], ["C", 0.5, 0.1667, 0.0687], ["C", 0.6667, 0.5, 0.0687], ["C", 0.8333, 0.8333, 0.0687], ["C", 0.6667, 1.0, 0.0687], ["C", 0.8333, 0.3333, 0.0687], ["C", 0.0, 0.6667, 0.0687], ["C", 0.0, 0.1667, 0.0687], ["Si", 0.1667, 0.5, 0.1101], ["Si", 0.3333, 0.8333, 0.1101], ["Si", 0.1667, 1.0, 0.1101], ["Si", 0.3333, 0.3333, 0.1101], ["Si", 0.5, 0.6667, 0.1101], ["Si", 0.5, 0.1667, 0.1101], ["Si", 0.6667, 0.5, 0.1101], ["Si", 0.8333, 0.8333, 0.1101], ["Si", 0.6667, 1.0, 0.1101], ["Si", 0.8333, 0.3333, 0.1101], ["Si", 0.0, 0.6667, 0.1101], ["Si", 0.0, 0.1667, 0.1101], ["C", 0.1667, 0.6667, 0.1238], ["C", 0.3333, 0.0, 0.1238], ["C", 0.1667, 0.1667, 0.1238], ["C", 0.3333, 0.5, 0.1238], ["C", 0.5, 0.8333, 0.1238], ["C", 0.5, 0.3333, 0.1238], ["C", 0.6667, 0.6667, 0.1238], ["C", 0.8333, 0.0, 0.1238], ["C", 0.6667, 0.1667, 0.1238], ["C", 0.8333, 0.5, 0.1238], ["C", 0.0, 0.8333, 0.1238], ["C", 0.0, 0.3333, 0.1238], ["Si", 0.1667, 0.6667, 0.1651], ["Si", 0.3333, 0.0, 0.1651], ["Si", 0.1667, 0.1667, 0.1651], ["Si", 0.3333, 0.5, 0.1651], ["Si", 0.5, 0.8333, 0.1651], ["Si", 0.5, 0.3333, 0.1651], ["Si", 0.6667, 0.6667, 0.1651], ["Si", 0.8333, 0.0, 0.1651], ["Si", 0.6667, 0.1667, 0.1651], ["Si", 0.8333, 0.5, 0.1651], ["Si", 0.0, 0.8333, 0.1651], ["Si", 0.0, 0.3333, 0.1651], ["C", 1.0, 0.5, 0.1787], ["C", 0.1667, 0.8333, 0.1787], ["C", 0.0, 0.0, 0.1787], ["C", 0.1667, 0.3333, 0.1787], ["C", 0.3333, 0.6667, 0.1787], ["C", 0.3333, 0.1667, 0.1787], ["C", 0.5, 0.5, 0.1787], ["C", 0.6667, 0.8333, 0.1787], ["C", 0.5, 1.0, 0.1787], ["C", 0.6667, 0.3333, 0.1787], ["C", 0.8333, 0.6667, 0.1787], ["C", 0.8333, 0.1667, 0.1787], ["Si", 1.0, 0.5, 0.2201], ["Si", 0.1667, 0.8333, 0.2201], ["Si", 0.0, 0.0, 0.2201], ["Si", 0.1667, 0.3333, 0.2201], ["Si", 0.3333, 0.6667, 0.2201], ["Si", 0.3333, 0.1667, 0.2201], ["Si", 0.5, 0.5, 0.2201], ["Si", 0.6667, 0.8333, 0.2201], ["Si", 0.5, 1.0, 0.2201], ["Si", 0.6667, 0.3333, 0.2201], ["Si", 0.8333, 0.6667, 0.2201], ["Si", 0.8333, 0.1667, 0.2201], ["C", 0.1667, 0.6667, 0.2339], ["C", 0.3333, 0.0, 0.2339], ["C", 0.1667, 0.1667, 0.2339], ["C", 0.3333, 0.5, 0.2339], ["C", 0.5, 0.8333, 0.2339], ["C", 0.5, 0.3333, 0.2339], ["C", 0.6667, 0.6667, 0.2339], ["C", 0.8333, 0.0, 0.2339], ["C", 0.6667, 0.1667, 0.2339], ["C", 0.8333, 0.5, 0.2339], ["C", 0.0, 0.8333, 0.2339], ["C", 0.0, 0.3333, 0.2339], ["H", 0.1667, 0.6667, 0.2573], ["H", 0.3333, 0.0, 0.2573], ["H", 0.1667, 0.1667, 0.2573], ["H", 0.3333, 0.5, 0.2573], ["H", 0.5, 0.8333, 0.2573], ["H", 0.5, 0.3333, 0.2573], ["H", 0.6667, 0.6667, 0.2573], ["H", 0.8333, 0.0, 0.2573], ["H", 0.6667, 0.1667, 0.2573], ["H", 0.8333, 0.5, 0.2573], ["H", 0.0, 0.8333, 0.2573], ["H", 0.0, 0.3333, 0.2573], ["O", 0.4774, 0.4312, 0.8488], ["O", 0.0796, 0.1984, 0.6835], ["Tm", 0.4741, 0.9243, 0.7379], ["La", 0.6947, 0.585, 0.7739], ["O", 0.4126, 0.4014, 0.6966], ["O", 0.2601, 0.8348, 0.7601], ["La", 0.873, 0.3897, 0.9308], ["O", 0.7091, 0.7345, 0.8085], ["O", 0.6724, 0.8409, 0.6363], ["O", 0.6762, 0.8314, 0.9624], ["O", 0.9405, 0.5124, 0.85], ["O", 0.8901, 0.2795, 0.7874], ["O", 0.6621, 0.3441, 0.6358], ["O", 0.6685, 0.3255, 0.965], ["Tm", 0.6931, 0.0069, 0.9333], ["La", 0.2976, 0.4858, 0.932], ["La", 0.5801, 0.6787, 0.8561], ["O", 0.0377, 0.9998, 0.8543], ["O", 0.9291, 0.6023, 0.761], ["O", 0.8331, 0.6688, 0.6351], ["O", 0.0868, 0.4413, 0.7275], ["La", 0.3281, 0.8163, 0.6657], ["La", 0.2847, 0.1925, 0.8622], ["O", 0.7826, 0.6769, 0.8781], ["Tm", 0.0032, 0.8208, 0.6612], ["O", 0.8311, 0.1745, 0.9638], ["Tm", 0.4326, 0.2306, 0.7235], ["O", 0.9943, 0.5078, 0.634], ["O", 0.8761, 0.8761, 0.6918], ["La", 0.712, 0.9481, 0.793], ["La", 0.6483, 0.5159, 0.6679], ["O", 0.5077, 0.9914, 0.9629], ["O", 0.0258, 0.5098, 0.9657], ["La", 0.118, 0.043, 0.9371], ["O", 0.8247, 0.19, 0.9016], ["La", 0.6889, 0.4171, 0.8618], ["O", 0.1682, 0.5166, 0.8034], ["O", 0.0017, 0.9977, 0.6348], ["La", 0.302, 0.8238, 0.9299], ["O", 0.1557, 0.5745, 0.9071], ["La", 0.0985, 0.2641, 0.8005], ["O", 0.3343, 0.1584, 0.9656], ["La", 0.1207, 0.9348, 0.7823], ["Tm", 0.1134, 0.6577, 0.731], ["O", 0.5134, 0.9335, 0.9026], ["O", 0.9613, 0.0301, 0.7782], ["La", 0.0202, 0.7886, 0.8636], ["O", 0.327, 0.6576, 0.6346], ["O", 0.3375, 0.6703, 0.9642], ["Tm", 0.8385, 0.0107, 0.6597], ["O", 0.8298, 0.1812, 0.6348], ["O", 0.837, 0.6737, 0.9625], ["La", 0.0214, 0.385, 0.6689], ["Tm", 0.9013, 0.0787, 0.8736], ["O", 0.2041, 0.0909, 0.7373], ["O", 0.7156, 0.4302, 0.8053], ["O", 0.1855, 0.9349, 0.9014], ["O", 0.5029, 0.4934, 0.9628], ["O", 0.3836, 0.7401, 0.8462], ["O", 0.077, 0.7138, 0.6904], ["Tm", 0.3207, 0.7548, 0.8001], ["O", 0.6549, 0.3427, 0.6994], ["O", 0.1603, 0.8602, 0.9647], ["Tm", 0.2787, 0.2867, 0.6585], ["O", 0.4758, 0.4007, 0.7573], ["O", 0.1539, 0.2962, 0.9643], ["O", 0.1559, 0.3447, 0.6327], ["O", 0.0928, 0.2793, 0.8516], ["O", 0.4606, 0.0345, 0.6977], ["O", 0.8077, 0.1728, 0.6912], ["O", 0.5057, 0.004, 0.6349], ["O", 0.5148, 0.625, 0.9064], ["Tm", 0.5014, 0.3223, 0.9386], ["O", 0.5006, 0.9788, 0.807], ["La", 0.3472, 0.5251, 0.7342], ["O", 0.5415, 0.1564, 0.7529], ["Tm", 0.7217, 0.7013, 0.9266], ["O", 0.3424, 0.7169, 0.7128], ["O", 0.4742, 0.4741, 0.6349], ["O", 0.7149, 0.9718, 0.8474], ["La", 0.1585, 0.5231, 0.8594], ["La", 0.7884, 0.2656, 0.7379], ["O", 0.3344, 0.1579, 0.6351], ["Tm", 0.6313, 0.174, 0.6661], ["O", 0.2585, 0.1482, 0.8076], ["La", 0.9812, 0.0678, 0.7243], ["O", 0.6842, 0.4285, 0.9112], ["O", 0.2963, 0.2579, 0.9123], ["O", 0.7115, 0.0209, 0.7445], ["O", 0.4702, 0.7355, 0.7678], ["La", 0.4986, 0.2036, 0.7997], ["O", 0.8566, 0.9405, 0.9138], ["Tm", 0.9502, 0.5023, 0.8015], ["Tm", 0.5207, 0.9745, 0.8572], ["O", 0.1209, 0.7625, 0.8165], ["O", 0.1698, 0.8407, 0.6334], ["O", 0.4984, 0.1662, 0.8533]]}, "definitions": "The barrier for holes is the channel's valence edge less the insulator's, and that for electrons is the insulator's conduction edge less the channel's. By our own rule, the glass's valence edge passes over one filled level for every 20 anions, which in oxides usually puts it 0.2 to 0.7 eV under the highest, and with nitrogen can put it further. Its conduction edge passes over up to as many empty levels that are spread over fewer than ten atoms.", "run_times": ["r²SCAN and HSE06 on the channel's crystal in our DFT code (8 atoms): 8 s on 16 vCPUs (Intel Xeon).", "melt, quench and vibrations of the glass with PET-MAD, 6 runs (95 atoms): 952 to 1,703 s each on 4 vCPUs (AMD EPYC, Intel Xeon).", "r²SCAN relaxation of the glass in our DFT code, 6 runs (95 atoms): 260 to 1,126 s each on 16 vCPUs (Intel Xeon).", "levels of the glass in our DFT code, once with HSE06 and twice with dielectric-dependent PBE0, 6 runs (95 atoms): 362 to 819 s each on 16 vCPUs (Intel Xeon).", "melt and quench of the insulator on the channel with PET-MAD, 10 runs (265 atoms): 527 to 1,507 s each on 16 vCPUs (AMD EPYC, Intel Xeon).", "r²SCAN relaxation of the stack in our DFT code, 10 runs (361 atoms): 283 to 789 s each on 16 vCPUs (Intel Xeon)."]}